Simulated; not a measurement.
{"material": "amorphous Si₀.₈Hf₀.₂O₂ on monolayer MoS₂", "family": "amorphous insulators on monolayer channels", "design": {"channel": "MoS2", "host": "Si", "guest": "Hf", "share": 0.2, "nitrogen": 0}, "what": "one periodic stack of amorphous Si₀.₈Hf₀.₂O₂ and monolayer MoS₂, with two interfaces", "formula": "Hf8Mo12H8O84S24Si32", "method": "A stack is periodic, with one perfect trigonal prismatic sheet of 12 formula units between the two faces of a film of the insulator. The film was melted and quenched alone by the learned potential PET-MAD, with every mass set to 25 u, and four hydrogens on each face, which extra anions balance (two H₂O in an oxide). Restraints kept it within 21 Å, the anions apart, and each hydrogen on an anion near its face. That potential, with D3's dispersion, laid the sheet on the film and set the stack's height. Then r²SCAN+rVV10 relaxed its atoms for up to about eight steps at Γ, and r²SCAN at one other k-point lined up the sheet and the film's middle by the potentials at their atoms. The insulator's edges are medians over 6 cells of the glass alone, which PET-MAD quenched and r²SCAN relaxed. They are from PBE0 with 1/ε∞ of exact exchange, in one snapshot of PET-MAD's zero-point and 300 K vibrations. The sheet is cut from the 2H crystal, as r²SCAN+rVV10 relaxes that. Its edges are the free sheet's in HSE06, each moved as spin–orbit coupling moves r²SCAN's. The code is our DFT code, but for the crystal, the spin–orbit shifts and the glass's ε∞, which are VASP's.", "check_against_measurements": {"summary": "This method failed its check, against 20 barriers for holes by photoemission on MoS₂ and WS₂ of one or more layers. A change of insulator was 1.31 eV off (root mean square), where 0.5 was allowed and predicting no change gives 1.28. The values were 1.0 eV off, and the worst, one each of TiO₂ and ZnO, 2.5 eV. Three changes of channel on silica were 0.95 eV off, against 0.57. Six conduction edges by internal photoemission were from 0.4 eV too low to 1.4 eV too high. These figures are from before hydrogen was tethered to the anions in the melt. The channel's gap, which the barrier for electrons subtracts, is unchecked, as are the density, the permittivity and the bonds.", "properties": {}}, "caveats": ["The barriers rest on the dipoles of the film's faces, which the potential and the assumed amount of hydrogen set, and the standard errors leave that out. The potential feels no long-range field, and nothing keeps a film unpolarised. So a stack's barriers are for the film's middle, between faces whose own can differ by 2 eV. An insulator that is grown on a sheet may meet it quite differently, and its screening of the sheet's gap isn't included.", "A stack has a gap if r²SCAN gives it over 0.3 eV at its one k-point. The others are averaged in, and the mean is unsound if they are the majority.", "By our own rule, a cell is partly crystallised if its cations' strongest Bragg peak is over half a perfect crystal's. Glassy ones have 0.15 to 0.4 of it, and some lie between.", "The hybrid's gaps of these glasses can miss those of real films by about 2 eV either way. Silica's is 9.9 eV against a measured 8.9 (Afanas'ev and Stesmans, 2000).", "The quick quench leaves defects in some films, such as molecules of water, or silicon with under four anions."], "against_photoemission": "This very pair wasn't compared. In the check's SiO₂ on monolayer MoS₂, the insulator's conduction edge over the channel's valence edge is 1.41 eV above one group's measured value. In the check's SiO₂ on multilayer MoS₂, the insulator's conduction edge over the channel's valence edge is 0.97 eV above one group's measured value. This design may miss by another amount.", "this_stack": {"electron_barrier_ev": 3.523, "hole_barrier_ev": 3.344, "r2scan_gap_at_one_k_point_ev": 2.119}, "mean_of_all_stacks": {"electron_barrier_ev": 3.013, "hole_barrier_ev": 3.854, "percent_with_a_gap": 100.0}, "partly_crystallised": false, "strongest_bragg_peak_of_the_cations": 0.279, "closest_pair_across_without_hydrogen": {"atoms": "S–O", "angstrom": 3.04}, "hydrogens_on_no_anion": 0, "oxygens_with_two_or_more_hydrogens": 1, "silicons_with_under_four_anions": 0, "quench_ps": 13.8, "structure_from_learned_potential": {"lattice_angstrom": [[11.0, 0.0, 0.0], [-5.5, 9.526, 0.0], [0.0, 0.0, 27.952]], "sites_fractional": [["Mo", 0.1682, 0.6658, 0.0494], ["S", 0.8368, 0.3335, 0.9935], ["S", 0.8356, 0.3333, 0.1048], ["Mo", 0.3362, 0.0007, 0.0485], ["S", 0.0029, 0.6671, 0.9937], ["S", 0.0018, 0.6666, 0.1049], ["Mo", 0.169, 0.1654, 0.0484], ["S", 0.8358, 0.8332, 0.9937], ["S", 0.8364, 0.8333, 0.1049], ["Mo", 0.3349, 0.4994, 0.0493], ["S", 0.0013, 0.1661, 0.9935], ["S", 0.0034, 0.1665, 0.1047], ["Mo", 0.5026, 0.8339, 0.05], ["S", 0.1678, 0.4988, 0.9939], ["S", 0.1683, 0.499, 0.1051], ["Mo", 0.5041, 0.3327, 0.0476], ["S", 0.1689, 0.9989, 0.993], ["S", 0.1701, 0.0007, 0.1044], ["Mo", 0.6692, 0.6663, 0.0493], ["S", 0.3358, 0.3338, 0.9926], ["S", 0.3376, 0.3323, 0.1032], ["Mo", 0.8362, 0.9997, 0.0493], ["S", 0.5011, 0.6679, 0.995], ["S", 0.5021, 0.6658, 0.1053], ["Mo", 0.6699, 0.167, 0.0488], ["S", 0.3364, 0.8328, 0.9939], ["S", 0.3346, 0.8344, 0.1046], ["Mo", 0.8364, 0.4995, 0.049], ["S", 0.5035, 0.1655, 0.9925], ["S", 0.5033, 0.1675, 0.1036], ["Mo", 0.0031, 0.8334, 0.0492], ["S", 0.6713, 0.5013, 0.993], ["S", 0.6688, 0.4985, 0.1043], ["Mo", 0.0016, 0.3325, 0.0494], ["S", 0.669, 0.999, 0.9938], ["S", 0.6713, 0.0019, 0.105], ["O", 0.9774, 0.7199, 0.2625], ["O", 0.6326, 0.7089, 0.5543], ["O", 0.168, 0.6811, 0.8062], ["Si", 0.9681, 0.2228, 0.6032], ["O", 0.8146, 0.418, 0.7056], ["Si", 0.1718, 0.6974, 0.864], ["O", 0.0871, 0.5277, 0.7297], ["O", 0.6651, 0.0292, 0.5037], ["O", 0.0972, 0.2098, 0.2729], ["Hf", 0.9714, 0.3303, 0.7088], ["O", 0.1744, 0.6704, 0.2924], ["O", 0.7621, 0.5804, 0.8592], ["O", 0.0106, 0.2176, 0.3733], ["O", 0.5674, 0.0017, 0.595], ["O", 0.8929, 0.5055, 0.7946], ["O", 0.4708, 0.1391, 0.873], ["Si", 0.4136, 0.9959, 0.2395], ["O", 0.697, 0.4881, 0.4315], ["Si", 0.8318, 0.375, 0.3431], ["Si", 0.5414, 0.0189, 0.5376], ["Hf", 0.4708, 0.3231, 0.2375], ["Si", 0.2632, 0.3283, 0.5675], ["Hf", 0.7697, 0.4729, 0.6355], ["O", 0.7547, 0.7561, 0.316], ["Si", 0.8285, 0.0728, 0.5086], ["O", 0.0801, 0.2385, 0.7228], ["O", 0.2094, 0.3019, 0.5133], ["Si", 0.4709, 0.5744, 0.6948], ["O", 0.8463, 0.9402, 0.5218], ["O", 0.5302, 0.7122, 0.7309], ["Si", 0.2484, 0.7807, 0.4961], ["Si", 0.4091, 0.3686, 0.3339], ["O", 0.9729, 0.9167, 0.6901], ["O", 0.0298, 0.7413, 0.7417], ["O", 0.4827, 0.5195, 0.4551], ["Hf", 0.7824, 0.6135, 0.2837], ["O", 0.5379, 0.1643, 0.5481], ["O", 0.863, 0.7107, 0.5209], ["O", 0.8648, 0.8267, 0.6029], ["O", 0.8924, 0.1165, 0.455], ["O", 0.5882, 0.6344, 0.8125], ["Si", 0.9488, 0.6271, 0.5314], ["O", 0.0286, 0.9996, 0.4111], ["O", 0.344, 0.0246, 0.7996], ["Hf", 0.4363, 0.2336, 0.8118], ["O", 0.62, 0.4961, 0.6039], ["O", 0.1891, 0.4219, 0.4288], ["O", 0.3381, 0.2503, 0.5907], ["O", 0.4863, 0.9211, 0.2075], ["O", 0.0069, 0.6061, 0.8798], ["O", 0.7212, 0.0133, 0.2493], ["Si", 0.7692, 0.3575, 0.7586], ["O", 0.3839, 0.0659, 0.6317], ["Si", 0.2287, 0.3534, 0.2506], ["O", 0.8885, 0.4274, 0.3968], ["O", 0.7311, 0.2069, 0.3445], ["O", 0.9408, 0.6857, 0.4051], ["O", 0.6466, 0.2649, 0.6362], ["Si", 0.6968, 0.8067, 0.3603], ["O", 0.4887, 0.3925, 0.859], ["O", 0.9251, 0.0754, 0.6296], ["O", 0.2725, 0.2933, 0.3672], ["O", 0.5, 0.9225, 0.8455], ["O", 0.1496, 0.8745, 0.3329], ["O", 0.9034, 0.1938, 0.5491], ["O", 0.3717, 0.4321, 0.2855], ["Si", 0.6002, 0.553, 0.4164], ["O", 0.6878, 0.7231, 0.4083], ["Si", 0.1198, 0.5058, 0.2948], ["O", 0.2712, 0.648, 0.4906], ["O", 0.139, 0.3147, 0.6015], ["O", 0.2741, 0.1921, 0.6827], ["Si", 0.0529, 0.6212, 0.7644], ["O", 0.9526, 0.4118, 0.3026], ["Si", 0.9717, 0.9584, 0.6349], ["Si", 0.2808, 0.1291, 0.6317], ["O", 0.8308, 0.2524, 0.7617], ["Si", 0.8024, 0.7966, 0.5496], ["O", 0.2498, 0.8611, 0.8779], ["Si", 0.2441, 0.2835, 0.7218], ["Si", 0.1646, 0.3529, 0.378], ["O", 0.2446, 0.9008, 0.2432], ["O", 0.2629, 0.6336, 0.8879], ["Si", 0.6332, 0.6628, 0.7575], ["Si", 0.8618, 0.5324, 0.4306], ["O", 0.4831, 0.0042, 0.2912], ["Si", 0.5423, 0.5811, 0.5912], ["O", 0.8984, 0.5367, 0.5795], ["Si", 0.6016, 0.5544, 0.8593], ["O", 0.1266, 0.0128, 0.6137], ["O", 0.301, 0.3163, 0.2074], ["O", 0.577, 0.5262, 0.7206], ["O", 0.4997, 0.628, 0.6403], ["O", 0.1921, 0.4723, 0.339], ["O", 0.1663, 0.4581, 0.2455], ["Si", 0.3923, 0.9841, 0.8493], ["Hf", 0.6481, 0.0183, 0.3193], ["O", 0.6214, 0.3161, 0.7804], ["O", 0.5868, 0.6371, 0.905], ["Hf", 0.1013, 0.869, 0.4011], ["O", 0.802, 0.9782, 0.3697], ["Si", 0.9112, 0.7624, 0.7135], ["Si", 0.5379, 0.1335, 0.6069], ["O", 0.7589, 0.4629, 0.3251], ["O", 0.6467, 0.5024, 0.2342], ["O", 0.2198, 0.8425, 0.4464], ["O", 0.785, 0.3511, 0.875], ["O", 0.3915, 0.4948, 0.5611], ["O", 0.5355, 0.4945, 0.3628], ["O", 0.8436, 0.6502, 0.6721], ["Si", 0.1361, 0.7932, 0.2833], ["Si", 0.938, 0.077, 0.4055], ["O", 0.8012, 0.7538, 0.7545], ["Si", 0.8561, 0.5084, 0.8551], ["O", 0.4615, 0.1477, 0.2171], ["O", 0.5641, 0.8226, 0.3437], ["O", 0.3142, 0.4461, 0.7013], ["O", 0.116, 0.7396, 0.5315], ["O", 0.9241, 0.3083, 0.6391], ["O", 0.3928, 0.9036, 0.5174], ["O", 0.4506, 0.2662, 0.3062], ["O", 0.3082, 0.2719, 0.7719], ["Hf", 0.3098, 0.4939, 0.484], ["O", 0.9181, 0.5301, 0.4833], ["H", 0.1149, 0.1367, 0.2832], ["H", 0.4572, 0.8965, 0.1745], ["H", 0.8129, 0.0617, 0.2347], ["H", 0.6403, 0.9774, 0.2249], ["H", 0.6008, 0.729, 0.8987], ["H", 0.4637, 0.8293, 0.8331], ["H", 0.6842, 0.2842, 0.8755], ["H", 0.2382, 0.5388, 0.8806]]}, "structure_after_r2scan": {"lattice_angstrom": [[11.0, 0.0, 0.0], [-5.5, 9.526, 0.0], [0.0, 0.0, 27.952]], "sites_fractional": [["Mo", 0.1845, 0.7904, 0.052], ["S", 0.8505, 0.4562, 0.9967], ["S", 0.8515, 0.4567, 0.1086], ["Mo", 0.3512, 0.1237, 0.0523], ["S", 0.0175, 0.7892, 0.996], ["S", 0.0184, 0.7908, 0.1081], ["Mo", 0.1848, 0.2902, 0.0518], ["S", 0.8514, 0.9571, 0.9957], ["S", 0.8511, 0.9564, 0.1076], ["Mo", 0.3505, 0.6233, 0.0512], ["S", 0.018, 0.2907, 0.9961], ["S", 0.0183, 0.2895, 0.108], ["Mo", 0.5179, 0.9572, 0.0516], ["S", 0.1826, 0.6234, 0.9964], ["S", 0.1851, 0.6238, 0.1079], ["Mo", 0.5181, 0.4576, 0.052], ["S", 0.1853, 0.1234, 0.996], ["S", 0.1832, 0.1225, 0.1075], ["Mo", 0.685, 0.79, 0.0515], ["S", 0.3513, 0.4565, 0.9955], ["S", 0.3509, 0.4584, 0.1072], ["Mo", 0.8512, 0.1235, 0.0519], ["S", 0.518, 0.7905, 0.9954], ["S", 0.5174, 0.7892, 0.1068], ["Mo", 0.6844, 0.2902, 0.0527], ["S", 0.3511, 0.9576, 0.996], ["S", 0.3511, 0.9563, 0.1077], ["Mo", 0.8516, 0.6233, 0.0525], ["S", 0.5183, 0.2903, 0.9965], ["S", 0.5174, 0.2915, 0.1087], ["Mo", 0.0179, 0.9565, 0.0517], ["S", 0.6862, 0.6231, 0.9963], ["S", 0.6846, 0.6243, 0.1079], ["Mo", 0.0176, 0.4566, 0.0524], ["S", 0.6846, 0.1247, 0.9961], ["S", 0.6846, 0.1226, 0.108], ["O", 0.9846, 0.6888, 0.2644], ["O", 0.6313, 0.6796, 0.5504], ["O", 0.1557, 0.6472, 0.8077], ["Si", 0.9654, 0.1991, 0.6039], ["O", 0.7949, 0.3829, 0.7064], ["Si", 0.1631, 0.6631, 0.8655], ["O", 0.0691, 0.4928, 0.7313], ["O", 0.665, 0.0013, 0.5041], ["O", 0.1042, 0.1757, 0.2641], ["Hf", 0.9562, 0.2971, 0.7103], ["O", 0.1814, 0.6358, 0.2933], ["O", 0.7419, 0.5395, 0.867], ["O", 0.0081, 0.1739, 0.3697], ["O", 0.5636, 0.9702, 0.5954], ["O", 0.878, 0.4793, 0.7959], ["O", 0.4716, 0.0999, 0.8697], ["Si", 0.4204, 0.965, 0.2403], ["O", 0.6958, 0.4491, 0.429], ["Si", 0.8394, 0.3449, 0.3432], ["Si", 0.5359, 0.9795, 0.5377], ["Hf", 0.4807, 0.2938, 0.2318], ["Si", 0.2589, 0.2987, 0.5684], ["Hf", 0.7627, 0.4427, 0.6355], ["O", 0.7573, 0.7213, 0.317], ["Si", 0.8291, 0.046, 0.5085], ["O", 0.0744, 0.216, 0.7239], ["O", 0.2048, 0.2629, 0.5143], ["Si", 0.4664, 0.542, 0.6899], ["O", 0.8484, 0.9136, 0.5208], ["O", 0.5241, 0.6702, 0.7298], ["Si", 0.2459, 0.7381, 0.4954], ["Si", 0.4112, 0.3284, 0.3294], ["O", 0.9643, 0.8882, 0.6911], ["O", 0.0272, 0.7155, 0.7428], ["O", 0.4775, 0.4731, 0.4541], ["Hf", 0.7881, 0.582, 0.2832], ["O", 0.516, 0.1166, 0.5462], ["O", 0.8705, 0.6879, 0.5227], ["O", 0.8526, 0.8014, 0.6039], ["O", 0.8933, 0.0903, 0.4546], ["O", 0.5722, 0.5599, 0.8063], ["Si", 0.9474, 0.595, 0.5322], ["O", 0.0253, 0.9639, 0.4125], ["O", 0.3116, 0.9958, 0.8014], ["Hf", 0.4225, 0.2043, 0.8143], ["O", 0.6185, 0.4719, 0.6024], ["O", 0.1905, 0.3669, 0.4259], ["O", 0.3324, 0.2226, 0.5941], ["O", 0.5009, 0.8912, 0.2123], ["O", 0.9963, 0.5786, 0.8811], ["O", 0.7325, 0.9887, 0.2582], ["Si", 0.7553, 0.3286, 0.7603], ["O", 0.3761, 0.0337, 0.6325], ["Si", 0.2369, 0.3236, 0.2446], ["O", 0.8978, 0.4003, 0.3966], ["O", 0.7374, 0.1772, 0.346], ["O", 0.9402, 0.6548, 0.4053], ["O", 0.6392, 0.2347, 0.6317], ["Si", 0.6927, 0.7677, 0.3604], ["O", 0.4667, 0.3498, 0.8655], ["O", 0.9258, 0.0534, 0.631], ["O", 0.27, 0.2444, 0.3603], ["O", 0.4612, 0.868, 0.8299], ["O", 0.1582, 0.8401, 0.3348], ["O", 0.9016, 0.1661, 0.5495], ["O", 0.3767, 0.3951, 0.2811], ["Si", 0.5949, 0.5102, 0.4149], ["O", 0.6796, 0.6806, 0.4081], ["Si", 0.1256, 0.4704, 0.2937], ["O", 0.2593, 0.601, 0.4851], ["O", 0.1361, 0.2935, 0.601], ["O", 0.259, 0.1533, 0.6846], ["Si", 0.0407, 0.5904, 0.7663], ["O", 0.9582, 0.3773, 0.3022], ["Si", 0.9649, 0.9307, 0.6359], ["Si", 0.272, 0.0961, 0.6333], ["O", 0.8173, 0.2236, 0.7639], ["Si", 0.802, 0.77, 0.5492], ["O", 0.2465, 0.8267, 0.8797], ["Si", 0.2376, 0.2564, 0.7213], ["Si", 0.1652, 0.3055, 0.3738], ["O", 0.2515, 0.8671, 0.2444], ["O", 0.2441, 0.5872, 0.8887], ["Si", 0.6243, 0.6128, 0.7536], ["Si", 0.8621, 0.5, 0.4301], ["O", 0.4854, 0.9776, 0.2934], ["Si", 0.5398, 0.5548, 0.5883], ["O", 0.8921, 0.5027, 0.5796], ["Si", 0.5813, 0.5121, 0.8604], ["O", 0.1186, 0.9801, 0.6139], ["O", 0.3146, 0.2943, 0.2011], ["O", 0.5752, 0.4903, 0.711], ["O", 0.496, 0.6051, 0.6365], ["O", 0.1963, 0.4306, 0.3368], ["O", 0.1724, 0.4273, 0.2435], ["Si", 0.3751, 0.9475, 0.8454], ["Hf", 0.6412, 0.9835, 0.3251], ["O", 0.608, 0.2884, 0.7825], ["O", 0.5635, 0.6146, 0.898], ["Hf", 0.1021, 0.8366, 0.4019], ["O", 0.7937, 0.9387, 0.3729], ["Si", 0.9091, 0.7325, 0.7129], ["Si", 0.5269, 0.0984, 0.6055], ["O", 0.7665, 0.4328, 0.3246], ["O", 0.6583, 0.4713, 0.2321], ["O", 0.2195, 0.8091, 0.4475], ["O", 0.782, 0.318, 0.8743], ["O", 0.3885, 0.4634, 0.559], ["O", 0.5304, 0.4526, 0.3611], ["O", 0.855, 0.6251, 0.6697], ["Si", 0.1437, 0.7595, 0.2847], ["Si", 0.9351, 0.0415, 0.406], ["O", 0.7913, 0.7107, 0.7527], ["Si", 0.8439, 0.4776, 0.8577], ["O", 0.4666, 0.113, 0.215], ["O", 0.5597, 0.7816, 0.3431], ["O", 0.3098, 0.4133, 0.6958], ["O", 0.1168, 0.6993, 0.5321], ["O", 0.9177, 0.2822, 0.6395], ["O", 0.3947, 0.8505, 0.5177], ["O", 0.4617, 0.2346, 0.3007], ["O", 0.3074, 0.2551, 0.7714], ["Hf", 0.304, 0.4495, 0.4816], ["O", 0.9131, 0.4986, 0.4837], ["H", 0.1158, 0.0946, 0.2649], ["H", 0.4885, 0.8704, 0.1784], ["H", 0.8262, 0.0523, 0.2466], ["H", 0.6568, 0.9544, 0.2323], ["H", 0.4927, 0.639, 0.8905], ["H", 0.4771, 0.8585, 0.7967], ["H", 0.6823, 0.2468, 0.8747], ["H", 0.1942, 0.4864, 0.8898]]}, "definitions": "The barrier for holes is the channel's valence edge less the insulator's, and that for electrons is the insulator's conduction edge less the channel's. By our own rule, the glass's valence edge passes over one filled level for every 20 anions, which in oxides usually puts it 0.2 to 0.7 eV under the highest, and with nitrogen can put it further. Its conduction edge passes over up to as many empty levels that are spread over fewer than ten atoms.", "run_times": ["r²SCAN and HSE06 on the channel in our DFT code, 2 runs (3 to 12 atoms): 8 to 30 s each on 16 vCPUs (AMD EPYC, Intel Xeon).", "melt, quench and vibrations of the glass with PET-MAD, 6 runs (105 atoms): 878 to 936 s each on 4 vCPUs (Intel Xeon).", "r²SCAN relaxation of the glass in our DFT code, 6 runs (105 atoms): 92 to 231 s each on 16 vCPUs (AMD EPYC, Intel Xeon).", "levels of the glass in our DFT code, once with HSE06 and twice with dielectric-dependent PBE0, 6 runs (105 atoms): 227 to 608 s each on 16 vCPUs (AMD EPYC, Intel Xeon).", "melt and quench of the film with PET-MAD, 16 runs (132 atoms): 794 to 2,226 s each on 4 vCPUs (AMD EPYC, Intel Xeon).", "relaxation of the sheet on the film with PET-MAD and D3, 16 runs (168 atoms): 414 to 734 s each on 4 vCPUs (AMD EPYC).", "r²SCAN+rVV10 relaxation of the stack in our DFT code, 16 runs (168 atoms): 65 to 199 s each on 16 vCPUs (AMD EPYC, Intel Xeon)."]}